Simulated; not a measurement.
{"formula": "CuMgGe2O6", "space_group": "C2/c", "property": "relaxed structure and formation energy", "method": {"name": "r²SCAN", "program": "dft", "known_error": "On oxides and halides in our tests, it missed measured formation enthalpies by 0.07 eV per atom and volumes by 1% on average. Its competing phases and elements may have used any of our builds. Put on one zero, their energies agreed within 0.13 meV per atom in nine of ten, but about one magnetic run in fifty ended in another state."}, "notes": ["The hull is built from a list of measured and predicted phases of these elements, in the same method. Most of those were relaxed by a learned potential and then loosely by DFT, which in a few left the potential's cell as it was.", "In our tests the cohesive energies of 22 transition metals missed by 0.4 eV per atom on average, and a compound carries its elements' errors in proportion.", "A label such as O1 counts that element's sites, in the structure's order.", "The formation energy is relative to fcc Cu, hcp Mg, diamond Ge and O₂ molecules.", "r²SCAN can choose the wrong magnetic order, or give one to a crystal that really has none."], "caution": "Some of these results are doubtful; see the notes after them.", "values": {"formation_energy_eV_per_atom": -1.841, "energy_above_hull_meV_per_atom": 34, "cohesive_energy_eV_per_atom": 4.88, "band_gap_eV": 1.14, "gap_is_direct": false, "least_direct_gap_eV": 1.27, "density_g_per_cm3": 4.96, "volume_Å3_per_atom": 11.02, "magnetic_order": "antiferromagnetic", "kind_of_order_is_decided_in_this_method": true, "net_moment_μB_per_formula_unit": 0.0, "dimensions_of_bonding": 3, "is_polar": false, "nearest_neighbours_Å": {"Ge–O": 1.73, "Cu–O": 1.92, "Mg–O": 2.04}, "neighbours": {"Cu": "6 O (2 at 1.92, 2 at 2.15 and 2 at 2.36 Å, the nearest two 173° apart) [CuO₆ octahedron, uneven bonds, angles 82 to 101°]", "Mg": "6 O (2 at 2.04, 2 at 2.08 and 2 at 2.15 Å) [MgO₆ octahedron, angles 82 to 98°]", "Ge": "4 O (1 at 1.73, 1 at 1.74 and 2 at 1.79 Å) [GeO₄ tetrahedron, angles 105 to 120°]", "O1": "1 Ge at 1.73 Å, 1 Cu at 1.92 Å and 1 Mg at 2.08 Å", "O2": "1 Ge at 1.74 Å, 2 Mg at 2.04 and 2.15 Å and 1 Cu at 2.15 Å", "O3": "2 Ge at 1.79 Å (118° apart) and 1 Cu at 2.36 Å"}, "shortest_distances_of_other_pairs_Å": {"Cu–Mg": 3.02, "Mg–Mg": 3.07, "Ge–Ge": 3.08, "Cu–Ge": 3.18, "Mg–Ge": 3.35}, "lowest_mixture_of_other_formulas": [{"formula": "MgGeO3", "space_group": "C2/c", "share_of_atoms": 0.5, "formation_energy_eV_per_atom": -2.351, "structure_is_from": "the Materials Project"}, {"formula": "GeO2", "space_group": "P4_2/mnm", "share_of_atoms": 0.3, "formation_energy_eV_per_atom": -1.818, "structure_is_from": "the Materials Project"}, {"formula": "CuO", "space_group": "C2/c", "share_of_atoms": 0.2, "formation_energy_eV_per_atom": -0.771, "structure_is_from": "the Materials Project"}], "energy_above_that_mixture_meV_per_atom": 34}, "structure": {"cell": {"a": 9.754, "b": 9.026, "c": 5.156, "beta": 103.87}, "sites": [["Cu", "4e", 0, 0.2335, 0.25], ["Mg", "4e", 0, 0.592, 0.25], ["Ge", "8f", 0.199, 0.093, 0.7704], ["O", "8f", 0.115, 0.2469, 0.6068], ["O", "8f", 0.1175, 0.4131, 0.1343], ["O", "8f", 0.1391, 0.0667, 0.0694]], "relaxed_in": "r²SCAN", "before_relaxation": {"source": "a calculated one from the Alexandria database", "space_group": "C2/c", "cell": {"a": 10.06, "b": 9.183, "c": 5.365, "beta": 107.74}, "sites": [["Cu", "4e", 0, 0.2483, 0.25], ["Mg", "4e", 0, 0.5945, 0.25], ["Ge", "8f", 0.1988, 0.0912, 0.7459], ["O", "8f", 0.1169, 0.2535, 0.6067], ["O", "8f", 0.1169, 0.415, 0.1391], ["O", "8f", 0.1376, 0.0563, 0.0211]]}}, "notes_on_the_results": {"notes": ["DFT reaches this structure both by itself and after a learned potential has taken the relaxation's first steps. No distortion of lower symmetry was looked for, except any that an order of spins or orbitals brings, so the crystal may be unstable against one.", "Through its 6 O, Cu shares edges with 3 Mg, and corners with 8 Ge. Through its 6 O, Mg shares edges with 3 Cu and 2 Mg, and corners with 6 Ge. Through its 4 O, Ge shares corners with 4 Cu, 3 Mg and 2 Ge (Ge–O–Ge 118°).", "Another structure of this formula, one from the Materials Project in space group C2/c too but with its atoms arranged differently, lies 18 meV per atom above the crystal.", "The band gap is indirect, from the zone-boundary point k = (1, 0, 0) to the zone-boundary point k = (0, 0, 0.5). The least direct gap lies at a point near k = (0.28, 0, 0.38). Here k is in the reciprocal axes of the conventional cell.", "Without a U, the gap in r²SCAN of a compound with moments on an open d shell can be several times too narrow."]}, "run_times": {"relaxation_and_ground_state": ["The learned potential PET-MAD, first guess at the structure, which DFT may not use (20 atoms): 15 s on 4 vCPUs (AMD EPYC).", "r²SCAN single point, 3 runs (20 atoms): from 14 s (90 k-points, light settings) to 23 s (48 k-points, spin-polarised) on 4 vCPUs (AMD EPYC), summing to 55 s.", "r²SCAN single point, 17 runs (spin-polarised): from 10 s (20 atoms, 96 k-points, light settings) to 31 s (20 atoms, 180 k-points) on 16 vCPUs (AMD EPYC), summing to 4.9 min.", "r²SCAN relaxation, 4 runs (20 atoms, spin-polarised): from 7 s (48 k-points, 2 steps) to 15 s (90 k-points, 5 steps) on 16 vCPUs (AMD EPYC), summing to 45 s.", "r²SCAN single point with band energies, 3 runs (20 atoms, 180 k-points, spin-polarised): from 31 s (bands at 22 k-points) to 47 s (bands at 90 k-points) on 16 vCPUs (AMD EPYC), summing to 1.8 min.", "Together these used 2.1 vCPU-hours."]}}